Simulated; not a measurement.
{"formula": "Zn4Se3S", "space_group": "R3m", "property": "surface energy and band edges", "of": {"face": "(1 1 -2 3)", "terminations": ["Se, with Zn at 0.13 Å and S at 0.48 Å beneath it as cut", "Zn, with Se at 0.13 Å, Zn at 0.50 Å, Se at 0.63 Å, Zn at 1.00 Å and S at 1.10 Å beneath it as cut"]}, "method": {"name": "r²SCAN on a slab", "program": "dft"}, "notes": ["The cut breaks 7.8 Zn–Se (2.44 to 2.45 Å) and 2.2 Zn–S (2.39 Å) bonds per nm², for the two new faces together.", "The slab's two sides differ, so its energy and stress are their means, and any pair of numbers is in the order of the terminations.", "The slab is bare and stoichiometric. A learned potential (PET-OMat) chose its cut.", "The remaining notes are on the crystal's structure and ground state.", "The gap in r²SCAN is typically 20 to 30% too narrow, by our tests."], "caution": "Some of these results are doubtful; see the notes after them.", "structure": {"cell": {"a": 3.957, "c": 38.791}, "sites": [["Zn", "3a", 0, 0, 0], ["Zn", "3a", 0, 0, 0.2482], ["Zn", "3a", 0, 0, 0.4966], ["Zn", "3a", 0, 0, 0.7448], ["Se", "3a", 0, 0, 0.3114], ["Se", "3a", 0, 0, 0.5598], ["Se", "3a", 0, 0, 0.8081], ["S", "3a", 0, 0, 0.0602]], "relaxed_in": "r²SCAN", "starting_structure": "a calculated one from the Alexandria database", "slab": {"atoms": 72, "thickness_A": 17.6, "surface_cell": {"a": 6.85, "b": 13.13, "gamma": 95.0}}}, "values": {"mean_surface_energy_J_per_m2": null, "ionisation_energy_eV": null, "electron_affinity_eV": null}, "ground_state": {"method": "r²SCAN", "program": "dft", "energy_above_hull_meV_per_atom": 9, "magnetic_order": "none"}, "notes_on_the_results": {"notes": ["As cut, the slab has an electric field inside, from a polar cut or from charge that passes between its sides, and it wasn't relaxed. Another termination of this face needn't have one. Such a field tilts a slab's levels, and makes its energy depend on its thickness. So its figures are unreliable, and none is given as a value."], "on_the_method": {"known_error": "None applies, since it gives no value."}}, "run_times": {"this_property": ["The learned potential PET-OMat, first guess at the structure, which DFT may not use (8 atoms): 10 s on 4 vCPUs (AMD EPYC).", "The learned potential PET-OMat, screening and relaxations of candidate slabs, 4 runs (at most 128 atoms): from 51 s (1 face) to 3.1 min (13 faces) on 16 vCPUs, summing to 6.3 min.", "r²SCAN relaxation in a fixed cell, 4 runs (cell with vacuum): from 54 s (48 atoms, 6 k-points, 4 steps) to 79 s (72 atoms, 6 k-points, 5 steps) on 16 vCPUs, summing to 4.2 min.", "r²SCAN single point, 7 runs: from 8 s (8 atoms, 78 k-points) to 3.8 min (48 atoms, 6 k-points, cell with vacuum) on 4 vCPUs, summing to 8.5 min.", "r²SCAN single point, 14 runs: from 24 s (48 atoms, 4 k-points, cell with vacuum) to 6.2 min (72 atoms, 40 k-points, cell with vacuum) on 16 vCPUs (AMD EPYC), summing to 28 min.", "r²SCAN single point with band energies, 2 runs (72 atoms, 6 k-points, cell with vacuum): 2.5 min (bands at 15 k-points) and 2.9 min (bands at 17 k-points) on 16 vCPUs (AMD EPYC).", "r²SCAN single point with band energies, 2 runs (8 atoms, bands at 1 k-point): 7 s (49 k-points) and 9 s (64 k-points) on 4 vCPUs (AMD EPYC).", "HSE06 single point (8 atoms, 64 k-points): 41 s on 16 vCPUs (Intel Xeon).", "HSE06 single point, 2 runs (48 atoms, cell with vacuum): 6.9 min (2 k-points) and 37 min (4 k-points) on 16 vCPUs (AMD EPYC).", "Together these used 24 vCPU-hours.", "These runs were for 6 cuts of its faces together."]}}